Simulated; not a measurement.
{"formula": "Ba(PF6)F", "space_group": "P-1", "property": "point defect", "of": {"defect": "interstitial F"}, "method": {"name": "r²SCAN supercell at one k-point, searched from several starting structures in PBEsol, corrected for its size, and set against HSE06's band edges", "program": "VASP 6.6.1, with our DFT code for the band edges and the permittivity, and pydefect 0.10.1 for the correction"}, "notes": ["Charges from +1 to −1 were calculated, in a supercell of 90 atoms whose images lie 10.7 Å apart. There, at one mean-value k-point, away from Γ, VASP relaxed nine defect structures with PBEsol, and then, with r²SCAN, the best at each charge that the defect held. A relaxation stops, often at its first step in the second functional, once it is predicted to gain under 4 meV more in the first or 8 meV in the second, and that gain is counted. One that runs out of steps may have up to 50 meV left. The size correction (after Kumagai and Oba) uses a static permittivity of 6.5 to 7.9 by axis.", "Each charge's spin was chosen at a k-point that splits degenerate levels, and in PBEsol unless another came close there, so a higher one may be the true one. Only its likeliest places were calculated, so a lower one may have been missed. Only the nearest neighbours are listed, so longer bonds may be left out.", "The remaining notes are on the crystal's structure and ground state.", "The gap of a halide in r²SCAN is typically 25 to 35% too narrow, by our tests."], "caution": "Some of these results are doubtful; see the notes after them.", "values": {"stable_charges": null, "transition_levels": null, "formation_energy_with_fermi_level_at_valence_band_top_eV": null, "formation_energy_with_fermi_level_in_mid_gap_eV": null}, "structure": {"cell": {"a": 4.705, "b": 7.306, "c": 7.516, "alpha": 106.23, "beta": 102.12, "gamma": 90.3}, "sites": [["Ba", "2i", 0.1691, 0.3317, 0.2772], ["P", "2i", 0.3576, 0.1907, 0.7951], ["F", "2i", 0.1096, 0.0691, 0.8459], ["F", "2i", 0.1492, 0.1808, 0.5941], ["F", "2i", 0.2149, 0.386, 0.8942], ["F", "2i", 0.2837, 0.5905, 0.5946], ["F", "2i", 0.3951, 0.6865, 0.2478], ["F", "2i", 0.4367, 0.7954, 0.9973], ["F", "2i", 0.5048, 0.0045, 0.2964]], "relaxed_in": "r²SCAN", "starting_structure": "a guess, made by putting other elements into another crystal's structure, and relaxing or resizing it with learned potentials"}, "ground_state": {"method": "r²SCAN", "program": "our DFT code", "energy_above_hull_meV_per_atom": 0, "magnetic_order": "none"}, "notes_on_the_results": {"notes": ["The band edges are HSE06's, by our DFT code, 8.7 eV apart. Aligned by the mean electrostatic potential, HSE06's valence-band top lies 1.01 eV below r²SCAN's, and its conduction-band bottom 0.45 eV above r²SCAN's, whose gap is 7.22 eV with the supercell's settings. Unless it is said below, a deep level stays put while those edges move, so its depth changes by that edge's shift.", "The defect's levels aren't settled, since at a charge of +1 a run didn't finish or didn't settle.", "The study goes on without counting those runs of the defect, so none of the numbers below is settled. As the Fermi level rises through the gap, the defect's charge goes from +1 to 0, then −1. (+1/0) lies 1.21 eV above the valence-band top and 7.47 eV below the conduction-band bottom. (0/−1) lies 2.05 eV above the valence-band top and 6.64 eV below the conduction-band bottom. A missing state could only deepen the acceptor level.", "At a charge of −1, it has 6 F at 2.39 to 2.91 Å and 2 Ba at 2.50 Å, and 2 F atoms have moved 0.9 to 1.1 Å away from it. At a charge of 0, with one unpaired electron and 72% of the atoms' spin on one F, it has 2 F at 2.05 Å. At a charge of +1, it has 2 F at 1.69 Å.", "Formation energy, not settled: −0.22 eV with the Fermi level in mid-gap (0.86 eV at the valence-band top and −4.56 eV at the conduction-band bottom), under the conditions of growth that favour the defect most, with a chemical potential, counted from the element at 0 K, of −1.09 eV for F, in equilibrium with F₂ gas at 1000 K and 1 bar. Under the conditions that favour it least, it costs 2.42 eV more. Where the energy is below zero, the defect would form until it had moved the Fermi level.", "At a charge of 0 the defect can capture an electron from the conduction-band bottom, which frees 6.64 eV. Its luminescence isn't settled, since its levels aren't, so these numbers are only for information. The atoms then move, by 8.4 amu^½ Å in mass-weighted distance, and give 2.18 eV to phonons, so the emission peaks at 4.46 eV. Of that relaxation, 0.62 eV is the correction for the cell's size, mostly for the ions' polarisation beyond it. The motion and its forces are only those within the cell. By the forces that set off that motion, the phonons' mean energy is 57 meV, and so the Huang–Rhys factor is 38. That makes the band 0.83 eV wide at half its height in the cold, and 0.93 eV at 300 K. The two states' parabolas cross 2.3 eV up, which is the classical barrier to capture without light. Any error in HSE06's gap passes into these energies.", "At a charge of +1 at least one starting structure didn't settle, or rearranged the whole cell, and is left out."], "on_the_method": {"known_error": "This sort of defect wasn't checked systematically, but donors' levels deeper than 0.1 eV were 0.4 eV from measured ones on average, and anion vacancies' 0.6 eV; formation energies were 0.5 eV off for Schottky and Frenkel pairs, nearly all in halides, and a like calculation of neutral oxygen vacancies was 0.8 eV off."}}, "run_times": {"this_property": ["Our DFT code, r²SCAN single point (18 atoms, 45 k-points): 16 s on 4 vCPUs (Intel Xeon).", "Our DFT code, HSE06 single point (18 atoms, 24 k-points): 69 s on 16 vCPUs (Intel Xeon).", "Our DFT code, r²SCAN single point with band energies (18 atoms, 96 k-points, bands at 4 k-points): 17 s on 16 vCPUs (Intel Xeon).", "Our DFT code, r²SCAN DFPT Γ-point phonons, permittivity and Born charges with their ground state (18 atoms, 45 k-points, further k-points of its own for the field's response): 32 s on 16 vCPUs (AMD EPYC).", "pydefect, finite-size charge corrections, 10 runs: 2 to 3 s each on 4 vCPUs, summing to 25 s.", "Its runs, timed or not, include those on the perfect crystal, and any on an element, but not those behind its hull of competing phases."]}}